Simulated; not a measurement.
{"formula": "Y3TiAl8", "space_group": "R3m", "property": "magnetic ground state among collinear orders", "method": {"name": "r²SCAN", "program": "dft", "known_error": "On metals with no moment on V to Ni or in an f shell in our tests, it told rightly whether a magnet has a net moment or is an antiferromagnet in 4 of 7, gave moments to 7 of 18 that have no magnetic order, and made weak magnets' moments several times too large. Its competing phases and elements may have used any of our builds. Put on one zero, their energies agreed within 0.13 meV per atom in nine of ten, but about one magnetic run in fifty ended in another state."}, "notes": ["The moments are spins alone, and a site's is that within a sphere whose radius is about 0.4 of its atom's shortest bond.", "A label such as Y1 counts that element's sites, in the structure's order.", "r²SCAN can give a metal moments that are too large, or that the real one lacks, and can choose the wrong order."], "caution": "Some of these results are doubtful; see the notes after them.", "structure": {"cell": {"a": 5.452, "c": 26.808}, "sites": [["Y", "3a", 0, 0, 0], ["Y", "3a", 0, 0, 0.1264], ["Y", "3a", 0, 0, 0.5041], ["Ti", "3a", 0, 0, 0.6263], ["Al", "3a", 0, 0, 0.3138], ["Al", "3a", 0, 0, 0.8143], ["Al", "9b", 0.1665, 0.8335, 0.8993], ["Al", "9b", 0.1675, 0.8325, 0.3955]], "relaxed_in": "r²SCAN", "starting_structure": "a calculated one from the Alexandria database"}, "values": {"magnetic_order": "antiferromagnetic", "kind_of_order_is_decided_in_this_method": true, "net_moment_μB_per_formula_unit": 0.0, "site_moments_μB": {"Y1": [0.04, -0.04], "Ti": [0.93, -0.93], "Al1": [0.03, -0.03], "Al3": [0.03, -0.03]}, "list_of_orders": [{"order": "the ground state's order (spins opposed in none of the Ti–Ti pairs at 5.45 Å and all at 9.47 Å)", "energy_meV_per_magnetic_atom": -8.3}, {"order": "parallel spins", "energy_meV_per_magnetic_atom": 0}, {"order": "spins opposed in 2/3 of the Ti–Ti pairs at 5.45 Å and 2/3 at 9.47 Å", "energy_meV_per_magnetic_atom": 15.6}, {"order": "spins opposed in 2/3 of the Ti–Ti pairs at 5.45 Å and 1/3 at 9.47 Å (0.7 μB on Ti)", "energy_meV_per_magnetic_atom": 16.8}]}, "ground_state": {"method": "r²SCAN", "program": "dft", "energy_above_hull_meV_per_atom": 54}, "notes_on_the_results": {"notes": ["By their coarse meshes of k-points, the list's energies can be several meV off.", "Spins are parallel out to 9.44 Å, and opposed in all of the Ti–Ti pairs at 9.47 Å and in none at 10.90 Å. The spins form alternating (001) layers, 8.9 Å apart.", "This is the lowest state found from five collinear starts. The list's distances and energies, per Ti, are from rougher runs with fewer k-points, on the structure relaxed from parallel spins. With the full k-points, and relaxed only where that promised a gain, this state lies 7.5 meV per Ti below parallel spins. Relaxing this order promised next to no gain, so its structure is the one to which the parallel start relaxed. The list leaves out the state without moments, which lies at +26."]}}